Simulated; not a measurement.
{"formula": "MgZn3S4", "space_group": "P-43m", "property": "orbital make-up of the electronic states", "method": {"name": "r²SCAN, with Löwdin's projections of the states", "program": "our DFT code", "known_error": "In our tests on 61 crystals, our DFT code and VASP agreed within 0.05 eV on a centre and 1 point on a share nine times in ten, but another choice of orbitals often changes a share by 10 to 60% of itself, and typically moves a centre by 0.1 eV, or by 0.3 for an early metal's d and 0.7 for a metal's p."}, "notes": ["Our DFT code projects the states on free atoms' orbitals, made orthogonal by Löwdin's method, and our own script averages over energy, so counts and shares are approximate.", "A shell's centre is the mean energy of the middle 80% of its filled states, over all its element's atoms, and its marks are the means around their 10% and 90% points. Its count includes its share of the bonds, so a formally empty shell has one too.", "In our tests against measurement (in arXiv:1505.05245 and arXiv:2007.11150), r²SCAN put the d states of Zn and Cd 1.6 to 3.2 eV too high.", "Energies are from the valence-band top, and states are counted down to −17 eV. A shell may have gaps between its marks, so its centre is a mean and needn't be a level. Weight in a distant band can pull a mark far out, and the centre too.", "The shares of the highest filled and the lowest empty state are means over any states that are degenerate with them. Those within 0.3 eV can differ, since a flatter band nearby can outweigh that state.", "The remaining notes are on the crystal's structure and ground state.", "The gap in r²SCAN is typically 20 to 30% too narrow, by our tests."], "caution": "Some of these results are doubtful; see the notes after them.", "values": {"filled_shells": {"Zn 3d": {"electrons_per_atom": 10.0, "centre_eV": -5.88, "lower_mark_eV": -6.1, "upper_mark_eV": -5.0}, "S 3p": {"electrons_per_atom": 5.3, "centre_eV": -2.21, "lower_mark_eV": -5.0, "upper_mark_eV": -0.7}}, "shares_within_0.3_eV_of_the_valence_band_top_percent": {"S 3p": 90, "Zn 3d": 8, "the rest": 2}, "shares_within_0.3_eV_of_the_conduction_band_bottom_percent": {"S 3p": 6, "the rest": 93}, "shares_of_the_highest_filled_state_percent": {"S 3p": 90, "Zn 3d": 8, "the rest": 2}, "shares_of_the_lowest_empty_state_percent": {"S 3p": 2, "the rest": 98}}, "structure": {"cell": {"a": 5.458}, "sites": [["Mg", "1a", 0, 0, 0], ["Zn", "3c", 0, 0.5, 0.5], ["S", "4e", 0.2562, 0.2562, 0.2562]], "relaxed_in": "r²SCAN", "starting_structure": "a calculated one from the Materials Project"}, "ground_state": {"method": "r²SCAN", "program": "our DFT code", "energy_above_hull_meV_per_atom": 19, "magnetic_order": "none"}, "notes_on_the_results": {"notes": ["The rest of the states lies in shells that aren't named, such as most elements' outer s, or in no orbital, as between the atoms. At the conduction-band bottom it is so large that the named shells are a poor description. Most metals' empty p shells aren't projected on, so their neighbours' counts and shares take in part of that weight."]}, "run_times": {"this_property": ["Our DFT code, r²SCAN single point with density of states (8 atoms, 5×5×5 k-mesh, 10×10×10 k-mesh for the density of states): 20 s on 4 vCPUs (Intel Xeon)."]}}